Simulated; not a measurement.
{"material": "amorphous Al₆₂Ba₃₈ oxynitride with 35% N", "family": "amorphous high-κ oxides", "design": {"base": "Al", "second": "Ba", "second_percent": 38, "third": null, "third_percent": 0, "fourth": null, "fourth_percent": 0, "nitrogen": 35}, "nominal_atomic_percent": {"Al": 29.32, "Ba": 17.97, "N": 18.45, "O": 34.27}, "method": "One cell of this glass, which learned potentials quenched from the melt and DFT then relaxed. One cell's values scatter about the glass's. Springs kept the hot anions from pairing. So fast a quench leaves more disorder than a real glass has, and the composition may really crystallise or unmix. VASP then calculated the cells in r²SCAN+rVV10 at one k-point, without spin. A cell counts as relaxed if no force is over 0.15 eV/Å. A learned potential proposes how the ions follow a strain or a field, and directions in which it slides are pinned. That can leave one cell's modulus a fifth too high. The moduli are Voigt's averages, an upper bound. Neighbours are counted within 1.32 times the cation's usual distance to its three nearest anions, and their means are over the cations. The mean bond length averages each kind of bond's median. The formation energy is from the elements' crystals and molecules, whose runs had their own cutoff and k-meshes, with no correction. The electrons' responses are plain r²SCAN's. The spectrum is of independent electrons on a finer mesh, with the empty bands raised by HSE06's shift. Tauc's line is fitted where α is 30,000 to 200,000 per cm, and no gap is given where it ends well below the cells' lowest transitions. The index is at 633 nm, from ε∞ in a finite field, with that spectrum's dispersion.", "check_against_measurements": {"summary": "Against measurements on dense films and bulk glasses of oxides and oxynitrides, this method's mean error, and its root-mean-square error in a change, were: density 1% low and 5% (45 cases); Young's modulus 18% low and 21% (29 cases); index 1% high and 3% (34 cases); dielectric constant κ 3% low and 37% (76 cases); Tauc gap 13% low and 23% (31 cases, and 1 with no value). Over amorphous materials of all sorts, they were 1% high and 2% for 50 bond lengths, and 1% high and 13% for 53 coordination numbers. No formation energy or thermal conductivity was compared.", "properties": {"density": {"bar": "met", "least_change_taken_as_resolved": "12%"}, "Young's modulus": {"bar": "missed, with an error in a change of 21% (23% among films), against a bar of 11% and 64% for predicting no change", "least_change_taken_as_resolved": "26%"}, "refractive index": {"bar": "missed, with an error in a change of 4.1% among films, against a bar of 3.5% and 19% for predicting no change", "least_change_taken_as_resolved": "7%"}, "dielectric constant κ": {"bar": "missed, with an error in a change of 37% (45% among films), against a bar of 15% and 90% for predicting no change", "least_change_taken_as_resolved": "57%"}, "Tauc gap": {"bar": "missed, with an error in a change of 23%, against a bar of 9% and 39% for predicting no change", "least_change_taken_as_resolved": "26%"}, "mean bond length": {"bar": "missed, with an error in a change of 2.7% among films, against a bar of 2% and 22% for predicting no change", "least_change_taken_as_resolved": "4%"}, "mean coordination number": {"bar": "missed, with an error in a change of 13% (15% among films), against a bar of 10% and 69% for predicting no change", "least_change_taken_as_resolved": "17%"}}}, "atoms_in_the_cell": {"Al": 31, "Ba": 18, "N": 19, "O": 36}, "density_g_per_cm3": 4.318, "youngs_modulus_gpa": 101.207, "mean_coordination": 5.041, "mean_bond_length_angstrom": 2.315, "formation_energy_ev_per_atom": -2.489, "static_dielectric_constant": 11.959, "refractive_index": 1.919, "tauc_gap_ev": 3.412, "bulk_modulus_gpa": 79.726, "shear_modulus_gpa": 39.276, "electronic_dielectric_constant": 3.544, "hse06_gap_between_levels_at_gamma_ev": 2.8, "failures": [], "structure_from_the_learned_potential": {"cubic_cell_side_angstrom": 11.699, "positions_angstrom": {"Al": [[6.817, 8.488, 8.658], [3.28, 2.497, 9.529], [9.481, 11.654, 4.961], [10.637, 8.447, 5.159], [8.634, 5.206, 4.55], [0.381, 5.775, 10.531], [10.518, 0.246, 10.393], [3.235, 4.991, 10.253], [5.626, 5.648, 3.064], [1.707, 7.538, 0.346], [1.592, 2.715, 2.481], [5.194, 3.602, 0.597], [11.067, 3.055, 0.427], [10.936, 3.092, 9.329], [8.211, 4.729, 1.522], [5.577, 3.288, 8.965], [4.924, 6.284, 8.163], [3.692, 3.821, 3.393], [5.552, 9.432, 2.735], [5.897, 4.221, 5.936], [1.04, 4.819, 8.005], [0.81, 8.511, 2.84], [9.976, 2.581, 3.132], [4.737, 1.517, 6.769], [2.548, 5.472, 1.671], [3.942, 0.873, 1.753], [3.266, 3.907, 7.152], [1.462, 1.365, 11.56], [6.443, 10.707, 5.81], [4.578, 9.182, 7.764], [2.737, 10.293, 1.363]], "Ba": [[9.772, 6.426, 7.446], [0.517, 3.041, 5.359], [11.079, 5.864, 2.53], [1.142, 8.557, 8.725], [8.426, 8.237, 2.827], [6.474, 1.383, 3.709], [2.758, 6.759, 4.87], [9.32, 10.344, 7.694], [8.029, 5.43, 10.183], [8.584, 2.441, 6.938], [4.179, 11.168, 10.18], [1.024, 0.346, 7.727], [9.613, 8.677, 11.391], [5.046, 7.584, 0.147], [2.814, 11.323, 4.544], [6.571, 7.454, 5.542], [7.699, 1.654, 11.34], [10.814, 11.185, 2.123]], "N": [[7.462, 5.276, 3.107], [4.406, 4.835, 1.792], [6.363, 9.525, 7.176], [4.265, 10.742, 2.396], [1.892, 4.428, 3.115], [10.998, 4.207, 10.699], [4.982, 4.529, 7.548], [1.896, 7.191, 2.132], [9.582, 6.8, 4.854], [4.455, 3.571, 10.594], [2.083, 5.7, 11.521], [9.601, 3.35, 1.516], [4.833, 4.756, 4.539], [4.689, 1.674, 8.603], [2.622, 0.267, 0.607], [3.238, 1.991, 3.074], [2.425, 3.974, 8.855], [0.32, 6.218, 8.765], [9.826, 9.964, 4.497]], "O": [[6.562, 9.233, 1.321], [10.056, 1.592, 9.286], [7.304, 3.206, 9.193], [1.938, 4.894, 6.456], [5.011, 0.07, 5.784], [8.852, 6.209, 0.744], [2.704, 9.016, 0.071], [11.367, 1.259, 11.59], [6.626, 6.763, 8.267], [10.935, 8.509, 2.043], [9.8, 3.804, 4.418], [9.253, 11.29, 11.36], [5.306, 7.507, 3.134], [3.165, 10.21, 7.852], [11.357, 3.607, 7.734], [3.125, 2.276, 6.379], [6.074, 2.464, 6.03], [0.601, 8.163, 4.542], [6.391, 9.861, 4.245], [11.38, 10.774, 9.449], [1.47, 10.118, 2.58], [10.627, 0.759, 6.097], [7.592, 4.827, 5.976], [5.295, 8.953, 9.476], [1.2, 2.91, 0.762], [1.941, 1.42, 9.88], [8.449, 8.424, 9.214], [5.348, 1.834, 1.132], [10.878, 8.582, 6.941], [0.16, 7.466, 11.193], [7.869, 0.085, 5.824], [4.202, 7.55, 7.107], [4.179, 6.351, 9.719], [9.136, 1.092, 3.574], [6.924, 4.082, 0.44], [0.018, 2.032, 3.039]]}}, "structure_relaxed_by_dft": {"cubic_cell_side_angstrom": 11.686, "positions_angstrom": {"Al": [[6.822, 8.469, 8.659], [3.304, 2.485, 9.525], [9.498, 11.645, 4.956], [10.623, 8.434, 5.172], [8.622, 5.207, 4.56], [0.366, 5.768, 10.517], [10.486, 0.26, 10.374], [3.186, 4.978, 10.221], [5.622, 5.645, 3.046], [1.694, 7.529, 0.35], [1.595, 2.717, 2.468], [5.183, 3.613, 0.582], [11.048, 3.059, 0.424], [10.87, 3.116, 9.299], [8.205, 4.736, 1.526], [5.587, 3.313, 8.937], [4.878, 6.29, 8.142], [3.698, 3.822, 3.377], [5.544, 9.41, 2.732], [5.884, 4.205, 5.92], [1.015, 4.798, 7.974], [0.81, 8.49, 2.85], [9.962, 2.59, 3.127], [4.748, 1.492, 6.772], [2.549, 5.464, 1.661], [3.923, 0.872, 1.765], [3.244, 3.874, 7.147], [1.452, 1.359, 11.553], [6.464, 10.682, 5.803], [4.592, 9.201, 7.756], [2.732, 10.272, 1.399]], "Ba": [[9.73, 6.444, 7.462], [0.539, 2.948, 5.365], [11.094, 5.853, 2.595], [1.172, 8.524, 8.72], [8.436, 8.232, 2.814], [6.472, 1.339, 3.686], [2.756, 6.725, 4.846], [9.321, 10.358, 7.719], [8.054, 5.446, 10.185], [8.596, 2.444, 6.902], [4.193, 11.157, 10.232], [1.065, 0.307, 7.756], [9.638, 8.688, 11.373], [5.038, 7.554, 0.112], [2.806, 11.346, 4.563], [6.534, 7.421, 5.526], [7.641, 1.666, 11.281], [10.823, 11.18, 2.116]], "N": [[7.46, 5.291, 3.112], [4.4, 4.837, 1.783], [6.392, 9.508, 7.176], [4.273, 10.735, 2.398], [1.901, 4.427, 3.104], [10.955, 4.213, 10.683], [4.954, 4.532, 7.521], [1.896, 7.177, 2.134], [9.54, 6.818, 4.875], [4.462, 3.607, 10.557], [2.059, 5.686, 11.514], [9.588, 3.368, 1.516], [4.834, 4.757, 4.52], [4.722, 1.681, 8.605], [2.569, 0.258, 0.673], [3.234, 1.999, 3.084], [2.387, 3.925, 8.837], [0.321, 6.203, 8.751], [9.889, 9.971, 4.468]], "O": [[6.557, 9.193, 1.312], [10.044, 1.587, 9.247], [7.318, 3.238, 9.16], [1.925, 4.855, 6.431], [5.026, 0.049, 5.781], [8.837, 6.222, 0.751], [2.698, 9.011, 0.089], [11.342, 1.272, 11.557], [6.582, 6.747, 8.3], [10.946, 8.515, 2.01], [9.802, 3.819, 4.415], [9.189, 11.298, 11.306], [5.292, 7.503, 3.12], [3.187, 10.241, 7.866], [11.287, 3.63, 7.705], [3.126, 2.235, 6.384], [6.063, 2.455, 6.011], [0.569, 8.057, 4.528], [6.4, 9.838, 4.236], [11.376, 10.752, 9.48], [1.489, 10.089, 2.644], [10.638, 0.771, 6.09], [7.572, 4.826, 5.97], [5.299, 8.954, 9.471], [1.199, 2.908, 0.749], [2.014, 1.359, 9.898], [8.461, 8.382, 9.199], [5.311, 1.837, 1.104], [10.87, 8.592, 6.949], [0.167, 7.467, 11.157], [7.886, 0.071, 5.813], [4.198, 7.578, 7.075], [4.054, 6.374, 9.654], [9.132, 1.099, 3.578], [6.912, 4.097, 0.449], [0.014, 2.043, 3.017]]}}, "run_times": ["melt and quench on the learned potential PET-MAD-S 1.6 (with VASP's single points, to correct its pressure), 6 runs (97 to 104 atoms): 5,938 to 6,591 s each on 4 vCPUs (AMD EPYC).", "r²SCAN+rVV10 relaxation in VASP, 6 runs (97 to 104 atoms): 393 to 1,399 s each on 16 vCPUs (AMD EPYC).", "r²SCAN response to a field in VASP, 4 runs (97 to 104 atoms): 1,141 to 2,497 s each on 16 vCPUs (AMD EPYC).", "r²SCAN+rVV10 force constants in VASP, 4 runs (97 to 104 atoms): 514 to 788 s each on 16 vCPUs (AMD EPYC, Intel Xeon).", "r²SCAN+rVV10 elastic constants in VASP, 6 runs (97 to 104 atoms): 823 to 1,585 s each on 16 vCPUs (AMD EPYC).", "HSE06 levels in VASP, 4 runs (97 to 104 atoms): 179 to 291 s each on 16 vCPUs (AMD EPYC).", "r²SCAN optical spectrum in VASP, 4 runs (97 to 104 atoms): 665 to 1,228 s each on 16 vCPUs (AMD EPYC, Intel Xeon)."]}